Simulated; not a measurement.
{"formula": "Na3PaTi2Te6", "space_group": "C2/m", "property": "Bader charges", "method": {"name": "r²SCAN+rVV10, with Bader's analysis of the density", "program": "our DFT code", "known_error": "In our tests on over 100 crystals, our DFT code's and VASP's mean charges of an element differed by 0.01 e in the median, and by about 0.3 e at most, in perchlorates, where our DFT code's match a calculation with all the electrons."}, "notes": ["A Bader charge is not an oxidation state: in a salt it's usually smaller, and in an alloy it also counts how the atoms share the space.", "Our own script averages the atoms' charges, and gives any maximum of the density on a bond between two like atoms of a non-metal or metalloid to those atoms.", "Electrons between the atoms, as in an electride, count as an atom's unless the density has a maximum there.", "The values leave out spin–orbit coupling.", "The remaining notes are on the crystal's structure and ground state.", "Few compounds of Pa have been made, so a missing competing phase is likelier than usual.", "A partly filled 5f shell has several states in r²SCAN, and a calculation can end in one that is up to 0.1 eV per atom above the lowest, with another gap and another ranking of the magnetic orders. In our tests, r²SCAN's volumes for metals with moments on uranium, plutonium or americium ran from 6% too small to 15% too large.", "The ground state's moments on protactinium are the spins alone, without the orbital moments that spin–orbit coupling brings. The real moments on protactinium, and their order, may be quite different, and in many such metals they vanish.", "DFT can miss strong correlation in the 5f bands of protactinium, so the real states at the Fermi level may be quite different.", "r²SCAN+rVV10 can give a metal moments that are too large, or that the real one lacks, and can choose the wrong order."], "caution": "The crystal's structure or ground state is in some doubt; see the notes after the results.", "values": {"mean_charges_e": {"Na": 0.85, "Pa": 1.86, "Ti": 1.36, "Te": -1.19}, "mean_basin_volumes_Å3": {"Na": 9.9, "Pa": 22.5, "Ti": 12.9, "Te": 43.2}}, "structure": {"cell": {"a": 7.174, "b": 12.439, "c": 7.922, "beta": 107.51}, "sites": [["Na", "2a", 0, 0, 0], ["Na", "4g", 0, 0.3438, 0], ["Pa", "2d", 0, 0.5, 0.5], ["Ti", "4h", 0, 0.1795, 0.5], ["Te", "4i", 0.2186, 0, 0.7156], ["Te", "8j", 0.2458, 0.1736, 0.2695]], "relaxed_in": "r²SCAN+rVV10", "starting_structure": "a calculated one from the Alexandria database"}, "ground_state": {"method": "r²SCAN+rVV10", "program": "our DFT code", "energy_above_hull_meV_per_atom": 15, "magnetic_order": "ferromagnetic", "kind_of_order_is_decided_in_this_method": false}, "notes_on_the_results": {"notes": ["The remaining notes are on the crystal's structure and ground state.", "The magnetic order is undecided, since the lowest states are too close to rank with confidence.", "The ground state's bands, in r²SCAN+rVV10, touch or overlap only slightly, and that functional can close a real gap."]}, "run_times": {"this_property": ["Our DFT code, r²SCAN+rVV10 single point with Bader charges (12 atoms, 384 k-points, spin-polarised): 2.1 min on 16 vCPUs (Intel Xeon)."]}}